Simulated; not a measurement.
{"formula": "Ba3PdAg", "space_group": "Cmcm", "property": "electric field gradients and quadrupole couplings", "method": {"name": "r²SCAN", "program": "our DFT code", "known_error": "In our tests on 74 crystals, 83 quadrupole couplings of various elements lay typically 10% from the measured ones, and within 25% four times in five, though small ones can be far off."}, "notes": ["The gradients are for atoms at rest. Vzz is the tensor's principal value of largest size. A coupling is the size of eQVzz/h, for the isotope's tabulated quadrupole moment Q (Stone, IAEA, INDC(NDS)-0833, 2021). A site's number counts its element's sites in the structure's order.", "The gradient at Pd is what is left of large parts that cancel. In our repeats of gradients over 0.3 × 10²¹ V/m² that passed our other checks, our DFT code's and VASP's sizes differed by over a quarter at 3 of 36 sites of Pd and 12 of 55 of Pt."], "caution": "Some of these results are doubtful; see the notes after them.", "structure": {"cell": {"a": 4.639, "b": 15.142, "c": 11.553}, "sites": [["Ba", "4c", 0, 0.0827, 0.25], ["Ba", "8f", 0, 0.3645, 0.061], ["Pd", "4a", 0, 0, 0], ["Ag", "4c", 0, 0.7495, 0.25]], "relaxed_in": "r²SCAN", "starting_structure": "a calculated one from the Alexandria database"}, "values": {"sites": {"Ba1": {"Vzz_1e21_V_per_m2": 3.28, "asymmetry": 0.13, "Vzz_axis": "along a", "isotope": "137Ba", "quadrupole_coupling_size_MHz": 18.7, "highest_NQR_line_MHz": 9.39}, "Ba2": {"Vzz_1e21_V_per_m2": 6.24, "asymmetry": 0.29, "Vzz_axis": "at 82° to its shortest bond (to Pd)", "isotope": "137Ba", "quadrupole_coupling_size_MHz": 35.6, "highest_NQR_line_MHz": 18.0}, "Pd": {"Vzz_1e21_V_per_m2": -1.86, "asymmetry": 0.64, "isotope": "105Pd", "quadrupole_coupling_size_MHz": 29.6, "highest_NQR_line_MHz": 8.31}, "Ag": {"Vzz_1e21_V_per_m2": -4.04, "asymmetry": 0.71}}}, "ground_state": {"method": "r²SCAN", "program": "our DFT code", "energy_above_hull_meV_per_atom": 34, "magnetic_order": "none"}, "notes_on_the_results": {"notes": ["At Pd and Ag, a coarser mesh of k-points may change the gradient by up to a quarter, or by 0.04 × 10²¹ V/m² where it is small."]}, "run_times": {"this_property": ["Our DFT code, r²SCAN single point with electric field gradients, 2 runs (10 atoms): 21 s (450 k-points) and 31 s (960 k-points) on 16 vCPUs (AMD EPYC)."]}}